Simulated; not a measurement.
{"formula": "Ca2Pt2In", "space_group": "C2/c", "property": "plasma frequency and Fermi velocity", "method": {"name": "r²SCAN", "program": "The DFT code and BoltzTraP2 26.3.1", "known_error": "In our tests on 28 metals, its plasma frequencies missed the measured ones by 13% in the median and were mostly too high, most of all in the magnets Fe and FeSn, at 1.7 and 2.6 times the measured."}, "notes": ["BoltzTraP2 interpolated the bands from 1944 irreducible k-points. The sums over the Fermi surface are at 300 K, without spin–orbit coupling. The plasma frequency is Drude's, unscreened. All electrons are taken to have one mean free path λ, which isn't calculated. Correlations that make electrons heavier are left out."], "values": {"plasma_frequency_eV": 2.77, "rms_fermi_velocity_1e5_m_per_s": 4.56, "resistivity_times_mean_free_path_1e-16_ohm_m2": 33.0, "lowest_plasma_frequency_eV": 2.38, "highest_plasma_frequency_eV": 3.35, "resistivity_times_mean_free_path_along_best_axis_1e-16_ohm_m2": 26.9, "resistivity_times_mean_free_path_along_worst_axis_1e-16_ohm_m2": 38.8}, "structure": {"cell": {"a": 10.112, "b": 5.687, "c": 8.136, "beta": 104.57}, "sites": [["Ca", "8f", 0.1488, 0.1483, 0.1488], ["Pt", "8f", 0.1364, 0.3606, 0.503], ["In", "4e", 0, 0.6512, 0.25]], "relaxed_in": "r²SCAN", "starting_structure": "a calculated one from the Materials Project"}, "ground_state": {"method": "r²SCAN", "program": "dft", "energy_above_hull_meV_per_atom": 0, "magnetic_order": "none"}, "notes_on_the_results": {"notes": ["The plasma frequency is 3.35 eV normal to the ab plane, 2.50 along b and 2.38 along a, with a root mean square of 2.77.", "The resistivity times λ is 26.9 × 10⁻¹⁶ Ω m² at 3° from the normal to the ab plane, 35.7 at 3° from a and 38.8 along b, with a harmonic mean of 33.0."]}, "run_times": {"this_property": ["r²SCAN single point with band energies, 8 runs (10 atoms, 200 k-points): from 11 s (bands at 93 k-points) to 57 s (bands at 690 k-points) on 16 vCPUs, summing to 3.6 min.", "BoltzTraP2, band interpolation and Boltzmann transport, 4 runs (10 atoms): from 3 s (5 bands, 93 irreducible k-points) to 15 s (6 bands, 1,944 irreducible k-points) on 4 vCPUs (Intel Xeon), summing to 27 s.", "Together these used 60 vCPU-minutes."]}}